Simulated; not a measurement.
{"formula": "LaPd2Ga", "space_group": "Pnma", "property": "pair of antisites", "of": {"defect": "Ga and Pd on each other's sites", "charge": 0}, "method": {"name": "r²SCAN supercell, relaxed in a fixed cell", "program": "our DFT code", "known_error": "It wasn't checked against measurement; in our tests larger cells changed it by up to 0.52 eV, and may change it by more where the two atoms aren't neighbours or leave their sites."}, "notes": ["Two nearby atoms of unlike elements, from among Ga, La and Pd, were exchanged in a supercell of 64 atoms that repeats every 11.7 Å, and all atoms were relaxed in the fixed cell."], "values": {"energy_to_exchange_two_nearby_atoms_eV": 0.77}, "structure": {"cell": {"a": 7.686, "b": 7.039, "c": 5.871}, "sites": [["La", "4c", 0.0353, 0.25, 0.1542], ["Pd", "8d", 0.1742, 0.053, 0.5882], ["Ga", "4c", 0.3775, 0.25, 0.8452]], "relaxed_in": "r²SCAN", "starting_structure": "a calculated one from the Materials Project"}, "ground_state": {"method": "r²SCAN", "program": "our DFT code", "energy_above_hull_meV_per_atom": 0, "magnetic_order": "none"}, "notes_on_the_results": {"notes": ["The cheapest pair that stays exchanged is Ga–Pd (2.60 Å), whose exchange takes 0.77 eV.", "The mean distance to the atoms that were nearest to each site goes from 2.62 to 2.74 Å with Pd on Ga's site (5 Pd and 1 Ga, which end at 2.50 to 2.93 Å) and from 2.66 to 2.61 Å with Ga on Pd's site (2 Pd and 2 Ga, which end at 2.50 to 2.73 Å). The distances that shorten by 0.4 Å or more, to under 3.6 Å, are 1 Ga–La from 3.76 to 3.35 Å and 1 Ga–Pd from 3.25 to 2.69 Å.", "The swap is set against the supercell relaxed without it, which lies 0.15 eV under the undistorted crystal. A learned potential (PET-OMat) gave DFT its first guesses. It finds the crystal itself ready to distort, as DFT does, so it didn't look for other minima, and one may be lower. Also relaxed: Ga–Pd (2.70 Å), 0.11 eV higher; Ga–Pd (2.58 Å), 0.16 eV higher; La–Pd (3.76 Å), 3.20 eV higher. Part of that comparison is only on the relaxation's coarser k-points. La–Pd (3.07 Å), La–Pd (3.09 Å), La–Pd (3.41 Å) and La–Pd (3.11 Å) don't count, since on relaxing one of the two atoms goes back to its own site. Further pairs were relaxed only with that potential, which puts Ga–La (3.17 Å) and Ga–La (3.20 Å) higher, though it can misrank them.", "The remaining notes are on the crystal's structure and ground state.", "An estimate puts this formula's other structure higher. It rests on a stored DFT result in ABINIT's r²SCAN, shifted by a fit to the scale of our DFT code's r²SCAN. Only the shift depends on a structure that a learned potential relaxed."]}, "run_times": {"this_property": ["The learned potential PET-OMat, relaxations of a supercell with an antisite pair, 2 runs (64 atoms): 37 s (1 defect position) and 50 s (9 defect positions) on 16 vCPUs (Intel Xeon).", "Our DFT code, r²SCAN relaxation in a fixed cell, 10 runs (64 atoms, 16 k-points): from 67 s (5 steps) to 8.9 min (12 steps) on 16 vCPUs, summing to 42 min.", "Our DFT code, r²SCAN single point, 21 runs (64 atoms): from 85 s (16 k-points, spin-polarised) to 9.3 min (5×5×5 k-mesh) on 16 vCPUs, summing to 82 min.", "Our DFT code, r²SCAN single point, 2 runs (16 atoms): 23 s (64 k-points) and 58 s (500 k-points) on 4 vCPUs.", "Together these used 34 vCPU-hours.", "Its runs, timed or not, include those on the perfect crystal."]}}